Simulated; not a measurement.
{"formula": "VMoAs2", "space_group": "Pmc2_1", "property": "surface energy and work function", "of": {"face": "(0 1 0)", "terminations": ["As, with V at 0.74 Å beneath it as cut", "As, with Mo at 0.78 Å beneath it as cut"]}, "method": {"name": "r²SCAN on a slab", "program": "dft", "known_error": "In our r²SCAN tests on four faces of Fe and Ni, work functions were 0.25 to 1.0 eV too low, and Fe's mean surface energy matched measurement; other magnets' are untested."}, "notes": ["The slab was started in the crystal's magnetic order, and no other was tried at the face.", "The surface stress is rough: in our test on one face of a metal, it went from 0.8 to 1.9 N/m with the mesh and the thickness.", "The moments are sizes, for each element's outermost atoms, however deep those lie. Each is within a sphere whose radius is about 0.4 of its atom's shortest bond, so a change in that bond at the face changes the value by that alone.", "The cut breaks 10.0 Mo–As (2.50 to 2.69 Å), 10.0 V–As (2.46 to 2.65 Å) and 10.0 V–Mo (2.95 Å) bonds per nm², for the two new faces together.", "The slab's two sides differ, so its energy and stress are their means, and any pair of numbers is in the order of the terminations.", "The slab is bare and stoichiometric. A learned potential (PET-OMat) chose its cut and starting positions, from which r²SCAN relaxed it, with its middle held. A reconstruction may have been missed, and no other thickness was tried.", "The remaining notes are on the crystal's structure and ground state.", "r²SCAN can give a metal moments that are too large, or that the real one lacks, and can choose the wrong order."], "structure": {"cell": {"a": 3.389, "b": 6.376, "c": 5.915}, "sites": [["V", "2a", 0, 0.0602, 0], ["Mo", "2b", 0.5, 0.4389, 0.0154], ["As", "2a", 0, 0.3171, 0.3104], ["As", "2b", 0.5, 0.1766, 0.7022]], "relaxed_in": "r²SCAN", "starting_structure": "a calculated one from the Materials Project", "slab": {"atoms": 32, "thickness_A": 12.8, "surface_cell": {"a": 5.92, "b": 6.78, "gamma": 90.0}}}, "values": {"mean_surface_energy_J_per_m2": 1.7, "work_function_eV": [4.86, 4.87], "mean_tensile_surface_stress_averaged_over_directions_N_per_m": -0.3, "outer_atoms_move_out_from_slab_middle_A": [{"As": 0.02}, {"As": {"least": 0.03, "greatest": 0.22}}], "moment_within_spheres_of_topmost_atoms_μB": [{"V": 1.87}, {"V": {"least": 1.23, "greatest": 1.62}}], "their_moment_within_spheres_in_the_crystal_μB": [{"V": 1.31}, {"V": 1.31}]}, "ground_state": {"method": "r²SCAN", "program": "dft", "energy_above_hull_meV_per_atom": 36, "magnetic_order": "antiferromagnetic"}, "run_times": {"this_property": ["The learned potential PET-OMat, first guess at the structure, which DFT may not use (16 atoms): 14 s on 4 vCPUs (AMD EPYC).", "The learned potential PET-OMat, screening and relaxations of candidate slabs, 3 runs (at most 96 atoms): from 80 s (1 face) to 2.6 min (14 faces) on 16 vCPUs (Intel Xeon), summing to 5.4 min.", "r²SCAN relaxation in a fixed cell, 3 runs (spin-polarised, cell with vacuum): from 3.0 min (32 atoms, 36 k-points, 8 steps) to 9.0 min (48 atoms, 30 k-points, 7 steps) on 16 vCPUs (AMD EPYC), summing to 17 min.", "r²SCAN single point, 6 runs (spin-polarised): from 72 s (16 atoms, 792 k-points) to 7.5 min (48 atoms, 56 k-points, cell with vacuum) on 16 vCPUs (AMD EPYC), summing to 16 min.", "Together these used 10 vCPU-hours.", "These runs were for 3 cuts of its faces together."]}}